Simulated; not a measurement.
{"formula": "KAl3(SO4)2(OH)6", "space_group": "R-3m", "property": "the elastic constants, and the bulk, shear and Young's moduli", "method": {"name": "small strains, starting from the crystal as relaxed in LDA", "program": "our DFT code", "run_in": "LDA", "as_run": ["Our DFT code strained the relaxed crystal, in LDA."], "by_quantity": ["bulk modulus: LDA, Hill's mean"], "in_general": "The cell is strained slightly along each independent direction, its atoms are relaxed, and the elastic constants are read from the stresses, in the ground state's own method and magnetic order. The moduli are Hill's means for a dense polycrystal at 0 K. They say how a perfect crystal gives at first, and nothing of when it yields or breaks. Our DFT code, VASP or ABINIT gives the forces and stresses, and our own scripts fit the constants to them. Outside our DFT code they also relax the atoms, and they correct VASP's stress for its cutoff."}, "notes": ["Our DFT code strained the relaxed crystal, in LDA."], "structure": {"cell": {"a": 6.911, "c": 16.598}, "sites": [["K", "3a", 0, 0, 0], ["Al", "9d", 0.5, 0, 0.5], ["H", "18h", 0.1329, 0.8671, 0.5538], ["S", "6c", 0, 0, 0.3079], ["O", "6c", 0, 0, 0.3964], ["O", "18h", 0.1165, 0.8835, 0.7219], ["O", "18h", 0.1266, 0.8734, 0.1397]], "relaxed_in": "LDA", "starting_structure": "a measured one from the Crystallography Open Database"}, "values": {"bulk_modulus_in_GPa": 80, "shear_modulus_in_GPa": 61, "Young's_modulus_in_GPa": 146}, "notes_on_the_results": {"notes": ["Elastic constants in GPa (atoms relaxed under strains of about 1%, x along a and y in the plane of a and b): C₁₁ = 213, C₁₂ = 57.9, C₁₃ = 37.8, C₃₃ = 93.6, C₄₄ = 56.1, C₁₄ = 4.5.", "A polycrystal, by Hill's mean: bulk modulus 80.3 GPa, shear modulus 61.1 GPa, Young's modulus 146 GPa, Poisson's ratio 0.20."]}, "run_times": {"this_calculation": ["Our DFT code, LDA relaxation in a fixed cell for the elastic constants, 5 runs (26 atoms, 108 k-points): from 6 s (3 steps) to 35 s (6 steps) on 16 vCPUs, summing to 76 s."]}}